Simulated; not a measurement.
{"formula": "Bi2O2(SO4)", "space_group": "C2/c", "property": "point defect", "of": {"defect": "Zr on Bi's site"}, "method": {"name": "r²SCAN supercell at one k-point, searched from several starting structures in PBEsol, corrected for its size, and set against HSE06's band edges", "program": "VASP 6.6.1, with our DFT code for the band edges and the permittivity, and pydefect 0.10.1 for the correction", "known_error": "Twenty donors' levels were 0.15 eV from measured ones on average, but the seven deeper than 0.1 eV were 0.4 off and the worst 1.4; formation energies were 0.5 eV off for Schottky and Frenkel pairs, nearly all in halides, and a like calculation of neutral oxygen vacancies was 0.8 eV off."}, "notes": ["Charges from +1 to −1 were calculated, in a supercell of 90 atoms whose images lie 9.5 Å apart. There, at one mean-value k-point, away from Γ, VASP relaxed nine defect structures with PBEsol, and then, with r²SCAN, the best at each charge that the defect held. A relaxation stops, often at its first step in the second functional, once it is predicted to gain under 4 meV more in the first or 8 meV in the second, and that gain is counted. One that runs out of steps may have up to 50 meV left. The size correction (after Kumagai and Oba) uses a static permittivity of 23 to 59 by axis.", "Places off the site weren't searched at a charge of +1, and so small an ion may lie lower at one. Only the nearest neighbours are listed, so longer bonds may be left out. In such a compound of Bi, HSE06's gap may be too wide as well as too narrow, and the levels' depths err with it. The edges' error also passes into the formation energies of charged states, and of those with a shallow or localised carrier.", "The remaining notes are on the crystal's structure and ground state.", "With spin–orbit coupling a gap in r²SCAN is usually too narrow, so it needn't be nearer the real one than the gap without."], "caution": "Some of these results are doubtful; see the notes after them.", "structure": {"cell": {"a": 14.227, "b": 4.229, "c": 8.191, "beta": 106.66}, "sites": [["Bi", "8f", 0.1678, -0.0115, 0.0833], ["S", "4e", 0, 0.4499, 0.25], ["O", "8f", 0.0084, 0.246, 0.4006], ["O", "8f", 0.09, 0.3561, 0.7826], ["O", "8f", 0.248, 0.4735, 0.622]], "relaxed_in": "r²SCAN", "starting_structure": "a calculated one from the Open Quantum Materials Database"}, "values": {"host_band_gap_eV": 4.04, "stable_charges": [1, -1], "further_charges_may_be_stable": true, "transition_levels": [{"charges": "+1/-1", "above_valence_band_eV": 3.47, "below_conduction_band_eV": 0.57}], "formation_energy_with_fermi_level_at_valence_band_top_eV": {"+1": -1.55, "-1": 5.38}, "formation_energy_with_fermi_level_in_mid_gap_eV": 0.47, "growth_for_these_energies": {"favours_the_defect": "most", "chemical_potentials_from_elements_at_0_K_eV": {"Zr": -7.38, "Bi": -0.79}, "in_equilibrium_with": ["solid Bi₂O(SO₄)₂", "solid Bi₂S₃ from the Materials Project", "solid ZrO₂ from the Materials Project"]}}, "ground_state": {"method": "r²SCAN", "program": "our DFT code", "energy_above_hull_meV_per_atom": 0, "magnetic_order": "none"}, "notes_on_the_results": {"notes": ["Aligned by the mean electrostatic potential, HSE06's valence-band top lies 0.52 eV below r²SCAN's, and its conduction-band bottom 0.19 eV above r²SCAN's, whose gap is 3.32 eV with the supercell's settings. These values leave out spin–orbit coupling, which narrows the ground state's gap by 0.65 eV. Unless it is said below, a deep level stays put while those edges move, so its depth changes by that edge's shift.", "The level (+1/−1) takes more than one electron at once, but there the charge 0 lies 0.01 eV higher with its electron self-trapped (and its self-interaction taken out), so near that a negative U isn't shown.", "At a charge of +1, it has 7 O at 2.12 to 2.65 Å, where Bi had 6 O at 2.24 to 2.65 Å, and 2 O atoms have moved 0.6 to 0.7 Å towards the defect's site. At a charge of −1, it has 7 O at 2.04 to 2.44 Å, where Bi had 6 O at 2.24 to 2.65 Å, and lies 0.3 Å off the site, and 2 O atoms have moved 0.6 to 0.7 Å towards the defect's site.", "The following capture's numbers are only for information, and aren't settled, since one of its two states is never stable. At a charge of 0 the defect can capture a hole from the valence-band top, which frees 3.47 eV. The atoms then move, by 6.3 amu^½ Å in mass-weighted distance, and give 1.36 eV to phonons, so the emission peaks at 2.12 eV. Of that relaxation, 0.28 eV is the correction for the cell's size, mostly for the ions' polarisation beyond it. The motion and its forces are only those within the cell. By the forces that set off that motion, the phonons' mean energy is 42 meV, and so the Huang–Rhys factor is 32. That makes the band 0.56 eV wide at half its height in the cold, and 0.69 eV at 300 K. The two states' parabolas cross 0.82 eV up, which is the classical barrier to capture without light. Any error in HSE06's gap passes into these energies. This capture is at the level (+1/0), 3.47 eV above the valence-band top and 0.56 eV below the conduction-band bottom. That isn't among the levels above, since the state at a charge of 0 misses being stable by 0.01 eV where it comes nearest. In that state the electron traps itself. 68% of its orbital is on one Bi. The Bi's 6 bonds to O, of 2.26 to 2.61 Å, change by between −0.03 and +0.50 Å. The Bi moves 0.28 Å relative to those neighbours.", "Where Zr has a partly filled d or f shell, its levels are less sure, since r²SCAN misplaces such a shell. At a charge of −1 the extra electrons spread widely from each of the search's usual starting structures that settled in PBEsol, whose conduction band lies too low. So four distorted starting structures were relaxed again at a k-point where that band lies 0.32 eV higher. The lowest structure that kept those electrons localised was relaxed in r²SCAN at the usual k-point, and kept them there too.", "With the Fermi level at the valence-band top, the formation energy is 1.92 eV at a charge of 0. By these runs that charge is never stable.", "O₂ is taken as no richer than at 1000 K and 1 bar, and all else is at 0 K. With the Fermi level less than 1.55 eV above the valence-band top its energy is below zero, so it would form until it had pushed the Fermi level back.", "The remaining notes are on the crystal's structure and ground state.", "Without spin–orbit coupling, a wide gap in r²SCAN of an oxide of Bi is typically within about 10% of the measured edge of absorption."]}, "run_times": {"this_property": ["Our DFT code, r²SCAN single point (18 atoms, 36 k-points): 14 s on 4 vCPUs (Intel Xeon Platinum 8259CL).", "Our DFT code, HSE06 single point with band energies (18 atoms, 25 k-points, bands at 5 k-points): 57 s on 16 vCPUs (AMD EPYC).", "Our DFT code, r²SCAN single point with band energies (18 atoms, 80 k-points, bands at 4 k-points): 14 s on 4 vCPUs (AMD EPYC).", "Our DFT code, r²SCAN DFPT Γ-point phonons, permittivity and Born charges with their ground state (18 atoms, 36 k-points, further k-points of its own for the field's response): 30 s on 16 vCPUs (AMD EPYC).", "Our DFT code, r²SCAN DFPT Γ-point phonons with their ground state (18 atoms, 144 k-points): 60 s on 16 vCPUs (AMD EPYC).", "pydefect, finite-size charge corrections, 17 runs: 2 to 4 s each on 4 vCPUs, summing to 51 s.", "Its runs, timed or not, include those on the perfect crystal, and any on an element, but not those behind its hull of competing phases."]}}